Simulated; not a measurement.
{"material": "amorphous SiO₂/largely crystalline HfO₂ with an oxide layer of 75% Ta and 25% Sr", "family": "dipole layers between amorphous silica and largely crystalline hafnia", "design": {"dopant": "Ta", "codopant": "Sr", "share": 25}, "added_cations_1e14_per_cm2": {"Sr": 1.81, "Ta": 5.44}, "method": "Learned potentials made this structure. NEP89 quenched the two films, and PET-MAD relaxed them, and then, with every mass set to 25 u, melted the middle of the stack at 5000 K, held it at 3200 K for 4.5 ps, cooled it to 1400 K in 9 ps and then to 100 K, and relaxed it. r²SCAN at 500 eV (PAW, Γ point, dipole correction) then relaxed it for up to 12 steps, towards 0.12 eV/Å. Atoms tagged 0 stayed where the potentials put them, and those tagged 2 moved as one body. The undoped stacks' and crystalline oxides' values were calculated beforehand in the DFT code, with the same PAW files. A threshold shift is the vacuum step of a blank, which is the same stack with a layer of HfO₂, less this stack's.", "check_against_measurements": "This method missed its check: for six elements, differences between mean shifts were 0.32 V off, where 0.25 was allowed and predicting no change gives 0.44. That supports a large change's direction, and not its size. The other quantities are unchecked. Measured with Sr alone, in other stacks: the most negative of five caps of unknown dose (Kirsch et al., Applied Physics Letters, 2008), whose shifts were 0.25 to 0.6 V in size (Sivasubramani et al., VLSI Symposium 2007).", "limits": "There is no silicon channel, gate metal or fixed charge, and the layer was put at the interface by hand. The potentials have no explicit long-range electrostatics. PET-MAD's energies favour large dipoles more than r²SCAN's do, so it probably exaggerates differences between layers. The slab's free faces can set its gap. The melt's height is fixed by an assumed volume for each oxide, which the added thickness mostly repeats.", "note": "This is one small glass. Its step scatters from glass to glass by 0.6 to 1.2 V, depending on the layer, so only the mean of many is a prediction. A state's shares are as the DFT code divides it among the atoms, and another division would give other shares.", "zero_of_the_shifts": "The blank only adds HfO₂ to HfO₂, which should shift nothing, yet its vacuum step lies 0.26 ± 0.05 V from that of the stack with no layer, for an unknown cause. So the zero of these shifts is unsure by about that much, and those from the blank were mostly more negative than the measured ones.", "threshold_shift_of_all_cells_V": {"mean": -0.465, "standard_error": 0.065, "cells": 127, "mean_from_the_stack_with_no_layer": -0.205}, "r2SCAN": {"vacuum_step_hafnia_less_silica_eV": -0.707, "slab_gap_eV": 3.497, "highest_filled_state_shares": {"Si": 0.0, "O": 0.94, "Hf": 0.05, "Ta": 0.0, "Sr": 0.0}, "lowest_empty_state_shares": {"Si": 0.0, "O": 0.36, "Hf": 0.05, "Ta": 0.59, "Sr": 0.0}, "threshold_shift_V": -0.819, "largest_force_left_eV_per_angstrom": 0.111, "dopants": {"Sr": {"effective_coordination_number": 5.77, "oxygen_bond_angstrom": 2.557, "share_of_its_oxygens_on_Si": 0.0, "share_of_its_oxygens_on_Hf": 0.64}, "Ta": {"effective_coordination_number": 4.55, "oxygen_bond_angstrom": 1.903, "share_of_its_oxygens_on_Si": 0.3, "share_of_its_oxygens_on_Hf": 0.43}}, "Si_O_Si_bridges": 44, "oxygens_on_one_Si": 8, "O_O_bonds": 0}, "structure_from_the_learned_potentials": {"cell_angstrom": [10.5, 10.5, 30.0], "elements": "Si Si O O Si O Si O Si Si O O O O O O Si O O Si O O Si O O O O O Si O O O O Si O O Si Si O O Si O Si Si O O Si Si O O O O O O Si O O O O O O O Si O O Si O Si Si O O Si O O O Hf Hf O Hf Hf O Hf Hf O O O O O O Hf O O O O O O O O O Hf Hf O O O Hf Hf O O O Hf O O O O Hf O Hf O O Hf Hf O Hf Hf Hf Hf O O O O O Hf O Hf O O O O O Hf O O O Hf Ta O O O O O Sr O O O Ta Ta O O Ta O O Ta Ta O O O O O Sr", "tags": "1010111100011110001000011011000000011001111000111010100111000110000100011122122211121221221112212221211211121222212111221211212111222211212111221111111111111111111111111", "positions_angstrom": [[3.534, 6.498, 13.602], [3.743, 7.962, 6.361], [0.097, 7.879, 13.162], [6.683, 7.696, 8.256], [9.709, 6.795, 12.381], [1.264, 7.877, 9.676], [6.853, 10.343, 12.052], [2.721, 5.63, 9.428], [7.82, 4.75, 7.414], [2.595, 2.684, 7.69], [5.491, 1.182, 6.527], [0.103, 10.41, 12.976], [3.554, 5.317, 12.494], [5.677, 0.659, 12.844], [6.237, 9.958, 10.586], [7.615, 5.301, 8.932], [2.109, 6.927, 8.67], [10.08, 1.79, 8.526], [6.43, 6.45, 10.772], [6.416, 6.373, 9.14], [4.412, 10.348, 8.489], [3.906, 3.559, 8.009], [4.159, 0.345, 6.953], [8.273, 0.628, 11.865], [7.17, 9.047, 12.983], [9.396, 4.462, 7.25], [4.067, 2.713, 12.739], [4.223, 1.082, 10.727], [6.806, 7.455, 6.644], [1.114, 6.364, 7.538], [6.284, 1.548, 9.023], [2.072, 2.208, 9.126], [2.573, 7.153, 5.508], [4.028, 4.717, 9.13], [5.128, 5.672, 8.477], [0.129, 3.686, 10.404], [10.158, 8.179, 9.768], [6.64, 1.864, 7.458], [7.368, 5.939, 6.388], [8.922, 8.194, 18.546], [9.818, 4.029, 11.778], [3.9, 0.628, 16.038], [9.84, 0.244, 11.597], [9.496, 8.738, 6.716], [3.752, 9.564, 6.06], [1.523, 3.654, 7.017], [4.174, 1.136, 12.345], [0.557, 2.273, 9.716], [4.544, 4.023, 10.485], [0.493, 5.216, 5.321], [6.053, 4.564, 12.577], [6.892, 3.44, 7.181], [10.449, 5.355, 12.474], [9.544, 8.254, 8.277], [1.056, 6.641, 5.946], [9.507, 7.086, 10.775], [9.856, 9.563, 10.505], [0.372, 1.288, 10.952], [3.296, 7.754, 7.925], [2.926, 1.389, 6.799], [8.011, 1.134, 7.06], [8.292, 4.393, 11.357], [4.552, 4.127, 12.099], [10.473, 7.84, 5.763], [5.292, 7.533, 6.028], [9.605, 1.288, 7.032], [10.063, 10.273, 6.651], [5.291, 0.46, 9.697], [0.107, 3.94, 6.313], [7.954, 8.522, 6.174], [10.096, 2.412, 5.924], [7.194, 5.465, 11.858], [6.119, 7.69, 18.902], [7.563, 0.835, 19.39], [1.874, 4.093, 22.862], [8.594, 0.592, 24.244], [1.402, 2.367, 19.322], [4.593, 7.598, 22.669], [3.347, 0.595, 24.254], [6.008, 2.344, 23.144], [7.536, 10.215, 17.106], [1.756, 5.598, 19.391], [1.822, 9.389, 19.446], [9.845, 4.097, 22.658], [6.253, 1.966, 16.861], [9.844, 0.595, 22.662], [4.643, 2.348, 24.62], [5.898, 9.408, 20.977], [4.593, 0.598, 22.666], [0.761, 5.845, 23.144], [8.322, 2.567, 21.133], [8.228, 3.645, 18.608], [5.282, 2.296, 20.831], [9.842, 7.596, 22.659], [1.874, 7.596, 22.864], [8.537, 9.326, 20.765], [9.892, 2.347, 24.618], [7.452, 9.346, 24.668], [7.451, 5.84, 24.673], [7.325, 9.32, 19.134], [6.008, 9.345, 23.146], [8.578, 6.01, 20.238], [5.277, 4.34, 18.55], [2.201, 2.345, 24.679], [9.766, 7.635, 20.439], [9.194, 0.884, 20.719], [5.869, 5.749, 21.073], [2.202, 9.345, 24.678], [0.564, 9.454, 20.955], [3.346, 7.595, 24.256], [7.123, 0.594, 22.852], [4.593, 4.102, 22.668], [1.873, 0.595, 22.866], [3.546, 6.121, 20.126], [0.76, 2.344, 23.148], [2.705, 0.841, 19.867], [9.33, 4.176, 20.517], [0.309, 4.108, 19.11], [9.892, 9.341, 24.618], [8.597, 7.591, 24.245], [8.368, 1.909, 17.788], [7.45, 2.342, 24.667], [4.581, 0.445, 20.486], [4.961, 7.496, 20.495], [0.76, 9.344, 23.147], [2.12, 4.385, 15.853], [7.124, 4.095, 22.854], [0.992, 7.546, 19.132], [2.01, 2.395, 17.355], [3.533, 8.95, 20.231], [7.12, 7.592, 22.86], [3.346, 4.094, 24.255], [9.892, 5.842, 24.615], [8.596, 4.092, 24.243], [2.749, 3.728, 19.985], [5.696, 9.159, 15.457], [4.643, 5.845, 24.63], [0.416, 2.237, 21.07], [2.2, 5.845, 24.675], [4.634, 4.217, 20.474], [1.724, 9.501, 15.09], [0.503, 5.859, 21.053], [4.645, 9.347, 24.624], [6.006, 5.842, 23.151], [6.623, 7.92, 14.406], [2.624, 5.974, 14.802], [1.55, 10.15, 17.612], [4.016, 3.687, 15.76], [10.062, 1.297, 18.82], [5.11, 6.83, 14.012], [7.723, 6.042, 17.904], [8.068, 6.497, 12.865], [1.695, 2.342, 14.816], [8.595, 2.469, 15.815], [1.65, 9.272, 13.322], [1.96, 0.905, 16.186], [9.81, 2.889, 12.953], [2.963, 0.156, 12.842], [10.166, 2.588, 14.82], [0.002, 0.864, 15.814], [2.182, 5.358, 17.5], [5.62, 0.129, 16.728], [5.51, 3.762, 16.797], [6.574, 4.972, 16.067], [7.97, 7.556, 15.551], [2.887, 7.849, 12.96], [0.108, 4.24, 15.51], [5.184, 10.332, 18.492], [9.796, 9.082, 16.401]]}, "structure_after_r2SCAN": {"cell_angstrom": [10.5, 10.5, 30.0], "elements": "Si Si O O Si O Si O Si Si O O O O O O Si O O Si O O Si O O O O O Si O O O O Si O O Si Si O O Si O Si Si O O Si Si O O O O O O Si O O O O O O O Si O O Si O Si Si O O Si O O O Hf Hf O Hf Hf O Hf Hf O O O O O O Hf O O O O O O O O O Hf Hf O O O Hf Hf O O O Hf O O O O Hf O Hf O O Hf Hf O Hf Hf Hf Hf O O O O O Hf O Hf O O O O O Hf O O O Hf Ta O O O O O Sr O O O Ta Ta O O Ta O O Ta Ta O O O O O Sr", "tags": "1010111100011110001000011011000000011001111000111010100111000110000100011122122211121221221112212221211211121222212111221211212111222211212111221111111111111111111111111", "positions_angstrom": [[3.498, 6.584, 13.571], [3.743, 7.962, 6.361], [0.092, 7.916, 13.142], [6.683, 7.696, 8.256], [9.714, 6.825, 12.37], [1.266, 7.885, 9.667], [6.837, 10.364, 12.051], [2.717, 5.625, 9.42], [7.82, 4.75, 7.414], [2.595, 2.684, 7.69], [5.491, 1.182, 6.527], [0.086, 10.441, 12.978], [3.563, 5.375, 12.493], [5.68, 0.714, 12.829], [6.214, 9.962, 10.592], [7.615, 5.301, 8.932], [2.109, 6.927, 8.67], [10.08, 1.79, 8.526], [6.431, 6.473, 10.768], [6.416, 6.373, 9.14], [4.412, 10.348, 8.489], [3.906, 3.559, 8.009], [4.159, 0.345, 6.953], [8.261, 0.638, 11.847], [7.136, 9.078, 12.992], [9.396, 4.462, 7.25], [4.076, 2.766, 12.737], [4.223, 1.12, 10.718], [6.806, 7.455, 6.644], [1.114, 6.364, 7.538], [6.284, 1.548, 9.023], [2.072, 2.208, 9.126], [2.573, 7.153, 5.508], [4.028, 4.717, 9.13], [5.128, 5.672, 8.477], [0.112, 3.699, 10.368], [10.161, 8.192, 9.768], [6.64, 1.864, 7.458], [7.368, 5.939, 6.388], [8.898, 8.379, 18.531], [9.808, 4.066, 11.74], [3.915, 0.794, 15.97], [9.83, 0.258, 11.593], [9.496, 8.738, 6.716], [3.752, 9.564, 6.06], [1.523, 3.654, 7.017], [4.177, 1.194, 12.336], [0.556, 2.278, 9.714], [4.552, 4.052, 10.493], [0.493, 5.216, 5.321], [6.056, 4.618, 12.594], [6.892, 3.44, 7.181], [10.457, 5.382, 12.429], [9.544, 8.254, 8.277], [1.056, 6.641, 5.946], [9.498, 7.102, 10.759], [9.858, 9.578, 10.498], [0.369, 1.294, 10.945], [3.296, 7.754, 7.925], [2.926, 1.389, 6.799], [8.011, 1.134, 7.06], [8.278, 4.426, 11.339], [4.56, 4.183, 12.108], [10.473, 7.84, 5.763], [5.292, 7.533, 6.028], [9.605, 1.288, 7.032], [10.063, 10.273, 6.651], [5.282, 0.47, 9.701], [0.107, 3.94, 6.313], [7.954, 8.522, 6.174], [10.096, 2.412, 5.924], [7.2, 5.508, 11.868], [6.09, 7.926, 18.875], [7.561, 1.055, 19.361], [1.873, 4.348, 22.828], [8.593, 0.847, 24.21], [1.394, 2.624, 19.275], [4.592, 7.853, 22.635], [3.346, 0.849, 24.22], [6.007, 2.599, 23.11], [7.523, 10.381, 17.078], [1.745, 5.847, 19.337], [1.823, 9.644, 19.45], [9.844, 4.352, 22.624], [6.235, 2.161, 16.834], [9.843, 0.85, 22.628], [4.642, 2.603, 24.586], [5.897, 9.662, 20.934], [4.592, 0.853, 22.632], [0.76, 6.099, 23.11], [8.336, 2.786, 21.101], [8.232, 3.867, 18.569], [5.264, 2.553, 20.786], [9.841, 7.851, 22.625], [1.872, 7.851, 22.83], [8.525, 9.544, 20.739], [9.89, 2.602, 24.584], [7.45, 9.6, 24.634], [7.45, 6.095, 24.639], [7.308, 9.533, 19.122], [6.007, 9.599, 23.112], [8.576, 6.234, 20.246], [5.264, 4.552, 18.492], [2.2, 2.6, 24.645], [9.762, 7.86, 20.41], [9.208, 1.102, 20.688], [5.848, 6.0, 21.036], [2.201, 9.6, 24.644], [0.538, 9.728, 20.921], [3.345, 7.85, 24.222], [7.122, 0.849, 22.818], [4.592, 4.357, 22.634], [1.872, 0.85, 22.832], [3.545, 6.378, 20.034], [0.76, 2.599, 23.114], [2.701, 1.098, 19.825], [9.342, 4.399, 20.505], [0.297, 4.351, 19.069], [9.892, 9.596, 24.584], [8.596, 7.846, 24.211], [8.343, 2.126, 17.79], [7.449, 2.597, 24.633], [4.572, 0.702, 20.459], [4.937, 7.744, 20.473], [0.759, 9.599, 23.113], [2.075, 4.528, 15.827], [7.122, 4.35, 22.82], [0.993, 7.804, 19.111], [2.013, 2.573, 17.295], [3.514, 9.214, 20.264], [7.119, 7.847, 22.826], [3.345, 4.349, 24.221], [9.891, 6.097, 24.581], [8.595, 4.347, 24.209], [2.735, 3.989, 19.934], [5.686, 9.286, 15.45], [4.642, 6.1, 24.596], [0.419, 2.489, 21.026], [2.199, 6.1, 24.641], [4.621, 4.469, 20.429], [1.77, 9.569, 15.065], [0.513, 6.102, 21.014], [4.644, 9.602, 24.59], [6.005, 6.097, 23.117], [6.577, 7.998, 14.448], [2.521, 6.114, 14.741], [1.581, 10.331, 17.579], [4.01, 3.913, 15.701], [10.063, 1.529, 18.777], [5.048, 6.92, 14.044], [7.668, 6.246, 17.92], [8.088, 6.527, 12.859], [1.704, 2.483, 14.762], [8.612, 2.519, 15.778], [1.661, 9.332, 13.305], [1.989, 1.051, 16.146], [9.794, 2.915, 12.896], [2.961, 0.233, 12.838], [10.171, 2.669, 14.77], [0.052, 0.946, 15.721], [2.109, 5.566, 17.434], [5.635, 0.31, 16.695], [5.501, 3.961, 16.742], [6.61, 5.138, 16.018], [7.952, 7.682, 15.574], [2.877, 7.915, 12.862], [0.073, 4.33, 15.469], [5.173, 10.56, 18.458], [9.83, 9.179, 16.394]]}, "run_times": ["melt and quench of 2 cells with the learned potential PET-MAD, 64 runs (169 atoms): 2,132 to 3,980 s each on 4 vCPUs (AMD EPYC, Intel Xeon).", "r²SCAN relaxation, 128 runs (169 atoms): 130 to 752 s each on 16 vCPUs (AMD EPYC, Intel Xeon).", "HSE06 single point, 4 runs (169 atoms): 419 to 652 s each on 16 vCPUs (AMD EPYC)."]}